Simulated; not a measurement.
{"formula": "LaV3O9", "space_group": "C222_1", "property": "Seebeck coefficient against doping and temperature", "of": {"carriers": "electrons"}, "method": {"name": "Boltzmann equation at a constant relaxation time, on HSE06's bands with spin–orbit coupling, as our own script fitted them to its levels and r²SCAN's", "program": "The DFT code and BoltzTraP2 26.3.1", "known_error": "In our only tests with gaps over 1 eV in r²SCAN, on three oxides and TiCoSb, whose gaps reach 2.2 eV, it fell short of all 14 measured coefficients, typically by a third."}, "notes": ["BoltzTraP2 interpolated the bands from 73 k-points that symmetry leaves distinct, and misses further points near the edges by about 2 meV.", "Each mass is that of one parabolic band with as many electrons and the same conductivity or Seebeck coefficient.", "The values without an axis are for grains of all orientations side by side.", "While one sign of carrier conducts, the coefficient depends on how the relaxation time changes with energy, and not on its length. The second set of values has scattering in proportion to the density of states, which in doped crystals missed measurements by more, nearly always falling short, and sometimes had the wrong sign.", "The highest power factor is sought among the dopings of 10¹⁷ to 10²¹ per cm³ that give the coefficient the carriers' own sign, and leave the Fermi level within 0.5 eV of the gap.", "Doping only moves the Fermi level in the static crystal's bands, which is crude at 10²¹ per cm³. Phonon drag and polarons are left out, and whether the crystal can be so doped or so heated isn't calculated.", "The remaining notes are on the crystal's structure and ground state.", "In our tests on thirteen oxides of pentavalent V, the gap in r²SCAN was from 13% narrower than the measured one to 30% wider, and more often wider."], "caution": "The crystal's structure or ground state is in some doubt; see the notes after the results.", "values": {"net_doping_per_cm3": [1e+18, 1e+19, 1e+20, 1e+21], "seebeck_coefficient_microvolt_per_K": {"300 K": [-647, -450, -257, -85], "600 K": [-737, -539, -341, -150], "900 K": [-784, -586, -388, -192]}, "seebeck_coefficient_with_scattering_by_density_of_states_microvolt_per_K": {"300 K": [-561, -363, -175, -20], "600 K": [-672, -473, -276, -88], "900 K": [-731, -532, -334, -140]}, "seebeck_coefficient_by_axis_microvolt_per_K": {"a": {"300 K": [-660, -462, -269, -89], "600 K": [-737, -539, -341, -145], "900 K": [-778, -580, -381, -183]}, "b": {"300 K": [-626, -428, -234, -62], "600 K": [-716, -518, -321, -130], "900 K": [-766, -568, -370, -175]}, "c": {"300 K": [-655, -457, -266, -100], "600 K": [-758, -559, -362, -175], "900 K": [-807, -609, -411, -217]}}, "conductivity_over_relaxation_time_1e18_per_ohm_m_s": {"300 K": [0.0079, 0.078, 0.74, 5.0], "600 K": [0.0037, 0.037, 0.36, 2.9], "900 K": [0.0022, 0.022, 0.22, 1.9]}, "conductivity_over_relaxation_time_by_axis_1e18_per_ohm_m_s": {"a": {"300 K": [0.0098, 0.097, 0.94, 6.9], "600 K": [0.0049, 0.049, 0.48, 3.8], "900 K": [0.0029, 0.029, 0.28, 2.4]}, "b": {"300 K": [0.0078, 0.078, 0.72, 3.9], "600 K": [0.0031, 0.031, 0.3, 2.2], "900 K": [0.0017, 0.017, 0.16, 1.4]}, "c": {"300 K": [0.006, 0.059, 0.57, 4.0], "600 K": [0.0032, 0.032, 0.31, 2.6], "900 K": [0.0021, 0.021, 0.21, 1.8]}}, "fermi_level_above_the_conduction_band_bottom_eV": {"300 K": [-0.13, -0.07, -0.01, 0.07], "600 K": [-0.34, -0.22, -0.1, 0.03], "900 K": [-0.58, -0.4, -0.22, -0.03]}, "conductivity_mass_in_electron_masses": {"300 K": [3.6, 3.6, 3.8, 5.7], "600 K": [7.5, 7.6, 7.8, 9.9], "900 K": [13, 13, 13, 15]}, "seebeck_mass_in_electron_masses": {"300 K": [3.3, 3.3, 3.3, 3.0], "600 K": [3.3, 3.3, 3.3, 3.1], "900 K": [3.2, 3.2, 3.2, 3.0]}, "highest_power_factor_over_relaxation_time_1e10_W_per_m_K2_s": {"300 K": 5.9, "600 K": 6.9, "900 K": 6.9}, "doping_at_that_power_factor_per_cm3": {"300 K": 3e+20, "600 K": 6e+20, "900 K": 1e+21}, "seebeck_coefficient_at_that_power_factor_microvolt_per_K": {"300 K": -176, "600 K": -194, "900 K": -196}, "gap_of_these_bands_eV": 4.12}, "structure": {"cell": {"a": 9.054, "b": 11.967, "c": 7.758}, "sites": [["La", "4a", 0.1125, 0, 0], ["V", "4a", 0.7482, 0, 0], ["V", "8c", 0.02, 0.3226, 0.4645], ["O", "4b", 0, 0.3672, 0.25], ["O", "8c", 0.0053, 0.186, 0.4776], ["O", "8c", 0.1349, 0.3883, 0.9361], ["O", "8c", 0.1414, 0.0221, 0.6696], ["O", "8c", 0.1799, 0.3704, 0.537]], "relaxed_in": "r²SCAN", "starting_structure": "a calculated one from the Alexandria database"}, "ground_state": {"method": "r²SCAN", "program": "dft", "energy_above_hull_meV_per_atom": 34, "magnetic_order": "none"}, "notes_on_the_results": {"notes": ["The bands are r²SCAN's, corrected by a fit to HSE06's own levels at 38 k-points. Near the edges the fit misses a point that is left out of it by about 2 meV, on average.", "The bands have a gap of 4.12 eV, against a gap of 2.96 eV in r²SCAN with spin–orbit coupling. HSE06 places f bands only roughly, so these results would be unreliable if the narrow f bands of La lay near a band edge, which this calculation doesn't tell.", "Within 0.3 eV of their bottom, the conduction bands have minima at a point near k = (0.45, 0.02, 0) (2 valleys, in one spin–orbit branch), at a point near k = (0.47, 0, 0) (2 valleys, in one spin–orbit branch, 0.03 eV higher), at a point near k = (0.63, 0.07, 0.5) (2 valleys, 0.13 eV higher), at Γ (one valley, 0.19 eV higher) and further off at other points. Here k is in the reciprocal axes of the conventional cell. Valleys with a barrier of under 15 meV between them count as one. Where the coupling parts the spins, a valley that is named for a point may lie beside it.", "The remaining notes are on the crystal's structure and ground state.", "Another structure of this formula, one from the Materials Project in space group P2_1/m, lies 19 meV per atom below the crystal."]}, "run_times": {"this_property": ["r²SCAN+SOC single point with band energies, 4 runs (26 atoms, 3×3×3 k-mesh): from 26 s (bands at 21 k-points) to 66 s (bands at 68 k-points) on 16 vCPUs, summing to 2.7 min.", "Gaussian-process model of a hybrid's correction to the bands, 3 runs: 1 to 2 s each on 4 vCPUs (Intel Xeon), summing to 5 s.", "HSE06+SOC single point with band energies, 5 runs (26 atoms, 3×3×3 k-mesh, bands at 6 k-points, light settings): 5.0 to 8.6 min each on 16 vCPUs (AMD EPYC), summing to 34 min.", "BoltzTraP2, band interpolation and Boltzmann transport (26 atoms, 46 bands, 73 irreducible k-points): 7 s on 4 vCPUs (Intel Xeon).", "BoltzTraP2, band interpolation and search for valleys (26 atoms, 46 bands, 73 irreducible k-points): 2 s on 4 vCPUs (Intel Xeon).", "Together these used 9.8 vCPU-hours."]}}